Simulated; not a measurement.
{"material": "amorphous As₂₄S₇₆", "family": "infrared chalcogenide glasses", "design": {"base": "S", "second": "As", "second_percent": 24, "third": null, "third_percent": 0, "fourth": null, "fourth_percent": 0}, "nominal_atomic_percent": {"As": 24.0, "S": 76.0}, "method": "One cell of this glass, which learned potentials quenched from the melt and DFT then relaxed. One cell's values scatter about the glass's. The melts were cooled under a load, which was chosen to bring six trial glasses near their measured densities. So fast a quench leaves more disorder than a real glass has, and the composition may really crystallise or unmix. VASP then calculated the cells in r²SCAN+rVV10 at one k-point, without spin. A cell counts as relaxed if no force is over 0.15 eV/Å. A learned potential proposes how the ions follow a strain or a field, and directions in which it slides are pinned. That can leave one cell's modulus a fifth too high. The moduli are Voigt's averages, an upper bound. Neighbours are counted within 0.4 Å of the sum of their covalent radii but not across four-membered rings, and their means are over the atoms. The mean bond length averages each kind of bond's median. The formation energy is from the elements' crystals and molecules, whose runs had their own cutoff and k-meshes, with no correction. The electrons' responses are plain r²SCAN's. The spectrum is of independent electrons on a finer mesh, with the empty bands raised by HSE06's shift. Tauc's line is fitted where α is 100,000 to 400,000 per cm. The index is at 1550 nm, from that spectrum alone. The index leaves out the defects' absorption, below the Tauc gap or under 0.25 eV in r²SCAN. A nearly gapless cell's index can be a fifth from the others'.", "check_against_measurements": {"summary": "Against measurements on chalcogenide films and glasses, this method's mean error, and its root-mean-square error in a change, were: density 3% low and 4% (32 cases, and 1 with no value); Young's modulus 14% low and 20% (32 cases); index 7% high and 11% (18 cases); dielectric constant κ 4% high and 24% (8 cases, and 2 with no value); Tauc gap 22% low and 29% (27 cases). Over amorphous materials of all sorts, they were 1% high and 2% for 50 bond lengths, and 1% high and 13% for 53 coordination numbers. Between like materials the Tauc gap did no better than predicting no change. There were too few cases to judge dielectric constant κ. No formation energy or thermal conductivity was compared.", "properties": {"density": {"bar": "met", "least_change_taken_as_resolved": "10%"}, "Young's modulus": {"bar": "missed, with an error in a change of 20%, against a bar of 13% and 44% for predicting no change", "least_change_taken_as_resolved": "22%"}, "refractive index": {"bar": "missed, with an error in a change of 11%, against a bar of 3.5% and 22% for predicting no change", "least_change_taken_as_resolved": "13%"}, "mean bond length": {"bar": "missed, with an error in a change of 2.7% among films, against a bar of 2% and 22% for predicting no change", "least_change_taken_as_resolved": "4%"}, "mean coordination number": {"bar": "missed, with an error in a change of 13% (15% among films), against a bar of 10% and 69% for predicting no change", "least_change_taken_as_resolved": "17%"}}, "failed": {"Tauc gap, between like materials": "an error in a change of 29%, against a bar of 9% and 24% for predicting no change"}}, "atoms_in_the_cell": {"As": 24, "S": 76}, "density_g_per_cm3": 2.689, "mean_coordination": 2.24, "mean_bond_length_angstrom": 2.204, "formation_energy_ev_per_atom": 0.001, "failures": ["It gave no elastic constants. The learned potential, which proposes the ions' moves, kept sliding into other minima."], "structure_from_the_learned_potential": {"cubic_cell_side_angstrom": 13.697, "positions_angstrom": {"As": [[6.764, 8.16, 10.877], [12.935, 10.607, 12.618], [12.509, 11.981, 3.75], [7.383, 4.411, 4.167], [1.083, 13.43, 12.286], [11.659, 0.711, 7.237], [9.989, 7.142, 9.246], [2.77, 2.361, 12.364], [6.928, 12.243, 3.038], [2.969, 6.519, 6.131], [2.75, 5.106, 2.984], [6.619, 3.729, 13.507], [5.328, 11.808, 7.462], [11.945, 7.44, 4.826], [8.738, 1.51, 3.06], [4.937, 2.406, 8.866], [12.969, 5.64, 10.571], [0.364, 1.037, 2.548], [1.275, 3.362, 8.365], [11.356, 2.64, 0.567], [10.451, 3.511, 7.568], [0.64, 9.894, 2.193], [9.984, 7.047, 2.359], [9.482, 13.66, 0.005]], "S": [[11.038, 5.656, 3.779], [5.982, 4.975, 5.944], [2.572, 0.654, 10.865], [1.834, 6.8, 4.185], [10.516, 8.063, 12.71], [7.719, 0.956, 1.1], [7.224, 2.907, 11.472], [0.806, 4.439, 1.975], [4.022, 9.495, 13.061], [12.175, 7.169, 13.696], [0.067, 5.129, 7.543], [10.069, 8.125, 6.02], [13.38, 9.13, 10.984], [2.876, 10.475, 2.332], [6.756, 8.641, 7.565], [6.518, 10.489, 4.502], [11.282, 8.794, 3.141], [2.722, 4.532, 9.726], [8.027, 6.45, 10.205], [4.59, 4.641, 8.857], [11.616, 11.265, 6.619], [3.359, 12.967, 7.777], [4.203, 1.212, 0.075], [1.226, 8.119, 11.866], [0.011, 3.165, 3.358], [6.55, 12.133, 12.847], [12.447, 3.999, 6.45], [7.032, 2.55, 8.013], [13.303, 8.725, 7.676], [10.443, 12.503, 7.729], [13.286, 13.288, 10.576], [5.423, 8.619, 9.087], [0.326, 10.357, 4.388], [10.323, 1.897, 5.864], [2.648, 0.603, 2.918], [5.133, 6.764, 5.392], [13.376, 11.883, 1.61], [3.11, 6.638, 1.294], [4.772, 11.129, 5.358], [6.101, 5.132, 2.436], [1.528, 8.51, 8.299], [6.688, 2.308, 3.979], [10.816, 5.092, 9.892], [2.359, 3.481, 6.145], [6.722, 7.12, 2.134], [3.731, 1.984, 1.902], [3.851, 2.101, 5.964], [5.529, 1.857, 11.008], [0.769, 1.707, 13.352], [8.77, 13.105, 4.005], [2.765, 8.765, 6.693], [3.483, 5.488, 13.331], [2.957, 0.235, 6.017], [7.111, 10.399, 0.12], [0.073, 3.618, 10.678], [8.633, 4.814, 13.459], [8.295, 11.016, 1.685], [6.668, 13.37, 6.552], [2.903, 9.287, 11.385], [13.301, 10.852, 7.703], [12.484, 5.376, 12.834], [8.062, 7.546, 3.6], [11.234, 0.97, 1.977], [9.542, 4.068, 1.418], [7.567, 0.584, 8.154], [8.485, 9.665, 8.426], [3.383, 11.139, 0.489], [7.975, 10.005, 10.363], [9.506, 6.495, 7.087], [5.426, 5.614, 12.716], [8.149, 12.934, 11.884], [10.292, 1.713, 12.516], [11.789, 12.155, 11.436], [10.862, 9.923, 13.415], [11.025, 1.89, 9.036], [13.577, 0.117, 4.565]]}}, "structure_relaxed_by_dft": {"cubic_cell_side_angstrom": 13.777, "positions_angstrom": {"As": [[7.086, 8.416, 10.86], [13.078, 10.574, 12.828], [12.701, 11.944, 3.836], [7.385, 4.508, 4.079], [1.052, 13.551, 12.396], [11.949, 0.662, 7.146], [10.123, 6.958, 9.453], [2.826, 2.298, 12.514], [6.732, 12.267, 2.873], [3.169, 6.565, 6.112], [2.824, 5.131, 2.802], [6.533, 3.891, 13.571], [4.976, 12.006, 7.313], [12.016, 7.287, 5.124], [8.672, 1.366, 2.997], [4.98, 2.497, 8.929], [12.882, 5.476, 10.687], [0.361, 1.056, 2.569], [1.314, 3.665, 8.681], [11.315, 2.543, 0.731], [10.58, 3.419, 7.431], [0.749, 9.997, 2.063], [10.028, 7.027, 2.659], [9.421, 13.679, 13.733]], "S": [[10.937, 5.56, 4.142], [6.315, 5.169, 6.076], [2.435, 0.734, 10.876], [2.087, 6.825, 4.128], [10.73, 7.993, 13.001], [7.655, 0.944, 1.019], [7.188, 2.949, 11.596], [0.759, 4.478, 1.982], [4.016, 9.369, 12.978], [12.356, 6.852, 0.066], [0.082, 5.322, 7.689], [10.225, 8.185, 6.36], [13.368, 9.103, 11.154], [2.947, 10.679, 2.086], [6.983, 9.267, 7.583], [6.107, 10.624, 4.359], [11.512, 8.622, 3.372], [2.893, 4.769, 9.94], [8.174, 6.454, 10.513], [4.66, 4.756, 8.91], [12.021, 11.166, 6.536], [3.167, 13.367, 7.728], [4.163, 0.952, 0.056], [1.168, 8.026, 11.884], [0.068, 3.199, 3.41], [6.602, 12.085, 12.725], [12.733, 4.001, 6.592], [7.089, 2.529, 8.05], [13.466, 8.614, 7.904], [10.666, 12.525, 7.156], [13.233, 13.304, 10.805], [5.685, 8.699, 9.09], [0.482, 10.332, 4.299], [10.749, 1.911, 5.678], [2.597, 0.624, 2.943], [5.414, 6.929, 5.689], [13.388, 11.938, 1.629], [3.045, 6.706, 1.14], [4.433, 11.514, 5.128], [5.968, 5.465, 2.588], [1.725, 8.611, 8.29], [6.639, 2.432, 4.052], [10.831, 4.824, 9.927], [2.803, 3.775, 5.589], [6.807, 7.387, 2.28], [3.789, 1.851, 1.85], [4.125, 2.387, 5.99], [5.535, 1.88, 11.059], [0.775, 1.788, 13.457], [8.517, 13.097, 3.992], [2.813, 8.812, 6.583], [3.536, 5.623, 13.242], [2.81, 0.732, 6.108], [7.168, 10.373, 13.733], [0.084, 3.461, 10.594], [8.638, 4.833, 13.704], [8.187, 11.01, 1.62], [6.481, 13.49, 6.511], [2.886, 9.099, 11.329], [12.792, 10.465, 8.402], [12.271, 5.09, 12.911], [8.118, 7.723, 3.792], [11.053, 0.93, 2.213], [9.532, 4.008, 1.537], [7.498, 0.53, 8.105], [7.886, 10.793, 8.582], [3.375, 11.12, 0.158], [8.81, 9.748, 10.078], [9.419, 6.59, 7.318], [5.52, 5.834, 12.768], [8.213, 12.982, 11.858], [10.335, 1.697, 12.663], [11.828, 12.128, 11.751], [11.136, 9.745, 0.092], [10.984, 1.741, 8.899], [13.765, 0.042, 4.585]]}}, "run_times": ["melt and quench on a learned NEP in LAMMPS, and an anneal on PET-MAD-S 1.6, 6 runs (100 atoms): 967 to 1,503 s each on 4 vCPUs (AMD EPYC).", "r²SCAN+rVV10 relaxation in VASP, 6 runs (100 atoms): 519 to 1,876 s each on 16 vCPUs (AMD EPYC).", "r²SCAN response to a field in VASP, 3 runs (100 atoms): 1,261 to 2,832 s each on 16 vCPUs (AMD EPYC, Intel Xeon).", "r²SCAN+rVV10 force constants in VASP, 3 runs (100 atoms): 570 to 710 s each on 16 vCPUs (AMD EPYC).", "r²SCAN+rVV10 elastic constants in VASP, 5 runs (100 atoms): 806 to 1,682 s each on 16 vCPUs (AMD EPYC, Intel Xeon).", "HSE06 levels in VASP, 4 runs (100 atoms): 149 to 1,571 s each on 16 vCPUs (AMD EPYC, Intel Xeon).", "r²SCAN optical spectrum in VASP, 4 runs (100 atoms): 352 to 849 s each on 16 vCPUs (AMD EPYC, Intel Xeon).", "r²SCAN response to a field in VASP, with no result: 214 s on 16 vCPUs (AMD EPYC).", "r²SCAN+rVV10 elastic constants in VASP, with no result: 365 s on 16 vCPUs (AMD EPYC)."]}